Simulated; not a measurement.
{"formula": "Hf4AlC3", "space_group": "P6_3/mmc", "property": "Raman spectrum", "method": {"name": "harmonic modes at Γ, from force constants by perturbation theory in r²SCAN", "program": "The DFT code, with our own scripts for the modes and their symmetries", "known_error": "In our tests on 8 metals, half of 23 measured Raman lines were met within 2.1%, but three were 13 to 15% off."}, "notes": ["Only a few kinds of bond are examined in naming a mode's motion, so it may also stretch others.", "The lines' areas aren't calculated.", "The k-points can move a metal's low modes far: in our tests a denser mesh raised one by half in one metal, and made a large imaginary one real in another.", "The values leave out spin–orbit coupling."], "caution": "Some of these results are doubtful; see the notes after them.", "values": {"lines_allowed_by_symmetry": 10, "strongest_line_cm-1": null, "strongest_line_percent_of_area": null, "strongest_line_efficiency_1e-9_per_cm_per_sr": null, "total_efficiency_1e-9_per_cm_per_sr": null, "lines": [{"frequency_cm-1": 63, "symmetry": "E2g", "kinetic_energy_and_motion": "Hf 90%"}, {"frequency_cm-1": 81, "symmetry": "E1g", "kinetic_energy_and_motion": "Hf 97%"}, {"frequency_cm-1": 120, "symmetry": "A1g", "kinetic_energy_and_motion": "Hf 98%"}, {"frequency_cm-1": 138, "symmetry": "E2g", "kinetic_energy_and_motion": "Hf 97%"}, {"frequency_cm-1": 139, "symmetry": "E1g", "kinetic_energy_and_motion": "Hf 100%"}, {"frequency_cm-1": 174, "symmetry": "E2g", "kinetic_energy_and_motion": "Al 90%"}, {"frequency_cm-1": 230, "symmetry": "A1g", "kinetic_energy_and_motion": "Hf 100%"}, {"frequency_cm-1": 550, "symmetry": "E2g", "kinetic_energy_and_motion": "C 97%; stretches Hf–C"}, {"frequency_cm-1": 551, "symmetry": "E1g", "kinetic_energy_and_motion": "C 97%; stretches Hf–C"}, {"frequency_cm-1": 581, "symmetry": "A1g", "kinetic_energy_and_motion": "C 98%; stretches Hf–C"}], "optical_modes_by_where_symmetry_allows_them": {"Raman": "3A1g + 3E1g + 4E2g", "infrared": "4A2u + 4E1u", "neither Raman nor infrared": "4B1g + 4B2u + 4E2u"}}, "structure": {"cell": {"a": 3.287, "c": 24.914}, "sites": [["Hf", "4e", 0, 0, 0.1563], ["Hf", "4f", "1/3", "2/3", 0.0519], ["Al", "2c", "1/3", "2/3", 0.25], ["C", "2a", 0, 0, 0], ["C", "4f", "1/3", "2/3", 0.6097]], "relaxed_in": "r²SCAN", "starting_structure": "a calculated one from the Open Quantum Materials Database"}, "ground_state": {"method": "r²SCAN", "program": "dft", "energy_above_hull_meV_per_atom": 0, "magnetic_order": "none"}, "notes_on_the_results": {"notes": ["In r²SCAN the crystal has no gap, so any laser would be in resonance.", "A separate calculation of its harmonic spectrum, by frozen waves, found no imaginary mode at its own wavevectors."]}, "run_times": {"this_property": ["r²SCAN DFPT Γ-point phonons with their ground state (16 atoms, 450 k-points): 36 min on 16 vCPUs (Intel Xeon)."]}}